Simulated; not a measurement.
{"guest": "F", "face": "CsCl-type RuSi(110)", "about": "F in place of Si, from the face inwards. That bears on whether it gathers at the face of a growing film of RuSi, or is buried in it. The face was cut from the crystal with a = 2.93 Å, with Ru and Si outermost.", "method": "Plane-wave PAW DFT in VASP 6.6.1, with its usual datasets at 450 eV. rev-vdW-DF2 made the structures, from the proposals of the learned potential PET-MAD. RPBE, BEEF-vdW and r²SCAN+rVV10 are single points on those, with all lengths scaled to each one's own lattice. The face is an ideal one, in a small cell with no other defect, and energies are electronic unless they say otherwise. The slab is Ru36Si36, 10.4 Å thick with its lowest 24 atoms held, in a cell of 0.73 nm² by 23.9 Å. Its k-mesh is 3×3 for structures and 4×4 shifted for energies, which are extrapolated from a Gaussian smearing of 0.2 eV, and have a dipole correction. The slab's runs have no spin, and each state was tested for a magnet from one start in rev-vdW-DF2. Against rev-vdW-DF2's, lengths are +0.6% in RPBE, +0.3% in BEEF-vdW, -0.6% in r²SCAN+rVV10. The guest is counted from HF less ½ H2, in the gas, and the atom that it replaces from solid Si, which needn't be in equilibrium with this compound.", "search": "One Si atom was replaced in each of 3 of its planes. At each site, PET-MAD relaxed 32 starts up to 1.5 Å off the site, and DFT the lowest one or two that stayed within 2.4 Å of it and left the other atoms on theirs. Any structure in which whole planes of the film had slid was set aside, even if lower, since these values are for the unfaulted film. The guest may be lower between the atoms, on top of the face, or where a neighbour has filled the site, none of which is sought here, and nor is any barrier.", "known_errors": ["Our check against measurements, mostly quoted ones, had only lone atoms in pure metals, with no halogen and only two on a lattice site. It added the interstitials' zero-point energies. For the deepest H's energy against the enthalpy of solution in the bulk, in 14 cases (H), rev-vdW-DF2 was off by a mean 0.11 eV (24% of their mean size), and by 21% in the changes between them, which met our mark. The first figure is 42% in RPBE, 52% in BEEF-vdW and 23% in r²SCAN+rVV10. For the face's state against the deepest, beside the enthalpy of segregation, in 15 cases (C, S, Si and H), rev-vdW-DF2 was off by a mean 0.29 eV (23% of their mean size), and by 56% in the changes between them, which missed our mark. The first figure is 25% in RPBE, 25% in BEEF-vdW and 30% in r²SCAN+rVV10. Those on a lattice site were off by 0.70 eV (50%) and 0.75 eV (79%), against measurements that we had marked beforehand as weak.", "In random samples, the differences between a case's states and tops moved by a mean 0.01 eV (1% of their mean size) and at most 0.10 eV, in 174 cases, with two more k-points each way in rev-vdW-DF2. Lone atoms' formation energies then moved by a mean 0.01 eV (1% of their mean size) and at most 0.14 eV, in 171 cases. The Bader charges' grid wasn't tested.", "Our DFT code, a second code with its own datasets, differed on the energies between states and tops by a mean 0.02 eV (1% of their mean size) and at most 0.14 eV, in 122 cases, and in r²SCAN+rVV10 by a mean 0.02 eV (1% of their mean size) and at most 0.15 eV, in 122 cases. It didn't repeat the formation energies.", "On lattice sites, a larger slab moved those differences in rev-vdW-DF2 by a mean 0.11 eV (13% of their mean size) and at most 0.53 eV, in 18 cases, and the formation energies by a mean 0.09 eV (5% of their mean size) and at most 0.59 eV, in 20 cases.", "Between the atoms, a larger slab moved those differences in rev-vdW-DF2 by a mean 0.08 eV (4% of their mean size) and at most 0.37 eV, in 9 cases, and the formation energies by a mean 0.05 eV (4% of their mean size) and at most 0.20 eV, in 9 cases.", "With three times the starts, on the same potential, 1 of 119 states and 1 of 15 tops were new or over 0.05 eV lower."], "sites": [{"site_under_the_outermost_atoms_Å": 0.0, "the_guest_lies": "beside or over the vacancy, rather than in it", "formation_energy_eV": {"rev-vdW-DF2": 1.42, "RPBE": 1.38, "BEEF-vdW": 1.18, "r²SCAN+rVV10": 1.37, "range": "0.24 eV, 18% of their mean size", "signs": "agree"}, "energy_over_that_at_4.2_Å_eV": {"rev-vdW-DF2": -2.27, "RPBE": -2.67, "BEEF-vdW": -2.5, "r²SCAN+rVV10": -2.4, "range": "0.40 eV, 16% of their mean size", "signs": "agree"}, "in_rev-vdW-DF2": {"move_off_the_site_Å": 2.36, "height_over_the_clean_face's_outermost_atoms_Å": 1.48, "nearest_neighbours_Å": {"Si": [1.7]}, "bader_charge_e": -0.84, "largest_move_of_a_film_atom_Å": 0.26, "it_and_its_neighbours_Å": "F 0.00 0.00 1.48; Si -0.60 0.71 0.05"}}, {"site_under_the_outermost_atoms_Å": 2.1, "the_guest_lies": "in the site", "formation_energy_eV": {"rev-vdW-DF2": 4.11, "RPBE": 4.53, "BEEF-vdW": 4.21, "r²SCAN+rVV10": 4.23, "range": "0.42 eV, 10% of their mean size", "signs": "agree"}, "energy_over_that_at_4.2_Å_eV": {"rev-vdW-DF2": 0.41, "RPBE": 0.48, "BEEF-vdW": 0.53, "r²SCAN+rVV10": 0.45, "range": "0.12 eV, 26% of their mean size", "signs": "agree"}, "in_rev-vdW-DF2": {"move_off_the_site_Å": 0.34, "height_over_the_clean_face's_outermost_atoms_Å": -1.77, "nearest_neighbours_Å": {"Ru": [2.1, 2.1]}, "bader_charge_e": -0.66, "largest_move_of_a_film_atom_Å": 0.13, "it_and_its_neighbours_Å": "F 0.00 0.00 -1.77; Ru 0.49 -1.42 -0.29; Ru -0.49 1.42 -0.29"}}, {"site_under_the_outermost_atoms_Å": 4.2, "the_guest_lies": "in the site", "formation_energy_eV": {"rev-vdW-DF2": 3.7, "RPBE": 4.05, "BEEF-vdW": 3.68, "r²SCAN+rVV10": 3.77, "range": "0.37 eV, 10% of their mean size", "signs": "agree"}, "in_rev-vdW-DF2": {"move_off_the_site_Å": 0.05, "height_over_the_clean_face's_outermost_atoms_Å": -4.26, "nearest_neighbours_Å": {"Ru": [2.59, 2.59, 2.6, 2.6, 2.62, 2.62, 2.63, 2.64], "Si": [2.85, 2.85, 2.88, 2.88, 2.93, 2.94]}, "bader_charge_e": -0.73, "largest_move_of_a_film_atom_Å": 0.13, "it_and_its_neighbours_Å": "F 0.00 0.00 -4.26; Ru -0.50 1.42 -2.15; Ru 0.49 -1.43 -2.15; Ru -0.50 1.42 -6.38; Ru 0.50 -1.43 -6.38; Ru 2.52 -0.71 -4.23; Ru -2.52 0.70 -4.23; Ru 1.53 2.14 -4.22; Ru -1.54 -2.14 -4.22; Si 1.93 0.68 -6.25; Si -1.93 -0.68 -6.25; Si -0.96 2.72 -4.23; Si 0.95 -2.72 -4.23; Si 1.92 0.67 -2.15; Si -1.92 -0.68 -2.15"}}], "run_times": ["rev-vdW-DF2 single points on a crystal at several volumes in VASP, 2 runs (2 atoms): 370 to 395 s each on 16 vCPUs (AMD EPYC).", "RPBE single points on a crystal at several volumes in VASP, 2 runs (2 atoms): 23 to 31 s each on 16 vCPUs (AMD EPYC).", "BEEF-vdW single points on a crystal at several volumes in VASP, 2 runs (2 atoms): 395 to 431 s each on 16 vCPUs (AMD EPYC).", "r²SCAN+rVV10 single points on a crystal at several volumes in VASP, 2 runs (2 atoms): 89 to 367 s each on 16 vCPUs (AMD EPYC).", "a search with the learned potential PET-MAD, 4 runs (72 atoms): 59 to 94 s each on 16 vCPUs (AMD EPYC).", "rev-vdW-DF2 relaxation of a slab in VASP, with the learned potential PET-MAD choosing the steps, 7 runs (72 atoms): 934 to 2,295 s each on 16 vCPUs (AMD EPYC, Intel Xeon).", "rev-vdW-DF2 single point on a slab in VASP, with Bader's charges by critic2, 4 runs (72 atoms): 531 to 750 s each on 16 vCPUs (AMD EPYC).", "RPBE, BEEF-vdW and r²SCAN+rVV10 single points on a slab in VASP, 4 runs (72 atoms): 2,927 to 4,311 s each on 16 vCPUs (AMD EPYC).", "rev-vdW-DF2 test for spin in VASP, 4 runs (72 atoms): 1,922 to 4,299 s each on 16 vCPUs (AMD EPYC, Intel Xeon).", "rev-vdW-DF2 relaxation of a molecule, and its single points in four functionals, in VASP, 2 runs (2 atoms): 132 to 278 s each on 16 vCPUs (AMD EPYC, Intel Xeon)."]}